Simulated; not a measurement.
{"formula": "YAg6F12", "space_group": "R-3", "property": "Bader charges", "method": {"name": "r²SCAN, with Bader's analysis of the density", "program": "our DFT code", "known_error": "In our tests on over 100 crystals, our DFT code's and VASP's mean charges of an element differed by 0.01 e in the median, and by about 0.3 e at most, in perchlorates, where our DFT code's match a calculation with all the electrons."}, "notes": ["Sites are numbered by element in the order of the structure's list, and are given only where an element's atoms differ by 0.05 e or more.", "A Bader charge is not an oxidation state: in a salt it's usually smaller, and in an alloy it also counts how the atoms share the space.", "Our own script averages the atoms' charges, and gives any maximum of the density on a bond between two like atoms of a non-metal or metalloid to those atoms.", "Electrons between the atoms, as in an electride, count as an atom's unless the density has a maximum there.", "The remaining notes are on the crystal's structure and ground state.", "Without a U, r²SCAN can turn an insulating oxide or halide with moments into a metal.", "r²SCAN can give a metal moments that are too large, or that the real one lacks, and can choose the wrong order."], "values": {"mean_charges_e": {"Ag": 1.06, "Y": 2.39, "F": -0.73}, "charges_of_unlike_sites_e": {"F1": -0.68, "F2": -0.77}, "mean_basin_volumes_Å3": {"Ag": 17.7, "Y": 12.3, "F": 14.3}}, "structure": {"cell": {"a": 10.34, "c": 9.4}, "sites": [["Ag", "18f", 0.0383, 0.2513, 0.6462], ["Y", "3a", 0, 0, 0], ["F", "18f", 0.0103, 0.227, 0.3976], ["F", "18f", 0.0333, 0.1906, 0.8755]], "relaxed_in": "r²SCAN", "starting_structure": "a calculated one from the Alexandria database"}, "ground_state": {"method": "r²SCAN", "program": "our DFT code", "energy_above_hull_meV_per_atom": 48, "magnetic_order": "ferromagnetic"}, "run_times": {"this_property": ["Our DFT code, r²SCAN single point with Bader charges (19 atoms, 8×8×8 k-mesh, spin-polarised): 64 s on 16 vCPUs (AMD EPYC)."]}}